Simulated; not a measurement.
{"formula": "Al2SiO5", "space_group": "Pnnm", "property": "vacancy", "of": {"defect": "O vacancy", "site": ["O", "4g", 0.1029, 0.5999, 0], "charge": 0}, "method": {"name": "r²SCAN supercell, relaxed in a fixed cell", "program": "dft", "known_error": "In 25 pure metals the vacancy's energy was 0.3 eV from the measured one on average and up to 1.1 eV off, and O's in twelve oxides 0.8 eV and up to 1.9; no alloy or metallic compound was checked, and of magnetic compounds only two oxides, whose O vacancies were 0.3 and 0.9 eV too high."}, "notes": ["It is in a supercell of 128 atoms that repeats every 11.1 Å.", "In the compound the chemical potential of O is at most its element's, and wherever it is lower, the vacancy costs less by as much.", "Only the neutral defect was calculated, though in a crystal with a gap a charged one may cost less.", "An element's sites are numbered in the order in which the structure lists them.", "The remaining notes are on the crystal's structure and ground state.", "The gap in r²SCAN is typically 20 to 30% too narrow, by our tests."], "structure": {"cell": {"a": 7.791, "b": 7.897, "c": 5.558}, "sites": [["Al", "4e", 0, 0, 0.2418], ["Al", "4g", 0.1297, 0.3612, 0], ["Si", "4g", 0.2462, 0.7484, 0], ["O", "4g", 0.0773, 0.1371, 0], ["O", "4g", 0.1029, 0.5999, 0], ["O", "4g", 0.4247, 0.6376, 0], ["O", "8h", 0.2298, 0.8666, 0.2396]], "relaxed_in": "r²SCAN", "starting_structure": "a measured one from the Crystallography Open Database"}, "values": {"formation_energy_with_its_atom_put_in_its_element_eV": 6.14, "the_same_with_no_atom_moved_eV": 6.89, "element_as": "O₂ molecules", "change_of_net_moment_muB": 0.0}, "ground_state": {"method": "r²SCAN", "program": "dft", "energy_above_hull_meV_per_atom": 0, "magnetic_order": "none"}, "notes_on_the_results": {"notes": ["Of the sites that DFT relaxed, the cheapest is O2.", "Relaxing moves the nearest atoms: 1 Si by 0.32 Å inwards; 2 Al by between 0.05 Å inwards and 0.10 Å outwards. The only distance that shortens by 0.4 Å or more, to under 3.6 Å, is O–Si, from 3.87 to 3.41 Å.", "The crystal's gap in r²SCAN is 5.67 eV, and the vacancy leaves 2.0 electrons in it, about 1.7 eV above the valence band.", "A learned potential (PET-OMat) gave DFT its first guesses, and found no other low minimum by pushing the atoms around this vacancy. From the undistorted crystal, DFT reached the same energy. Also relaxed: O4, 0.15 eV higher (its largest move is Al's 0.29 Å, its shortest new contact is Al–Si at 2.67 Å and its highest filled level lies about 1.1 eV above the valence band); O3, 0.57 eV higher (its largest move is Si's 0.22 Å and its highest filled level lies about 1.1 eV above the valence band); O1, 1.08 eV higher (its largest move is Al's 0.11 Å and its highest filled level lies about 2.5 eV above the valence band)."]}, "run_times": {"this_property": ["The learned potential PET-OMat, relaxations of a supercell with a vacancy (127 atoms, 4 defect positions): 4.9 min on 16 vCPUs (AMD EPYC).", "r²SCAN relaxation in a fixed cell, 6 runs (4 k-points): from 27 s (127 atoms, 5 steps) to 50 s (127 atoms, 9 steps) on 16 vCPUs (AMD EPYC), summing to 3.7 min.", "r²SCAN single point, 15 runs (127 atoms): from 18 s (4 k-points) to 44 s (4 k-points, spin-polarised) on 16 vCPUs (AMD EPYC), summing to 8.3 min.", "r²SCAN single point, 2 runs (32 atoms): 10 s (16 k-points) and 18 s (64 k-points) on 4 vCPUs (AMD EPYC).", "Together these used 4.5 vCPU-hours.", "Its runs, timed or not, include those on the perfect crystal, but not any shared ones behind its element's energy."]}}